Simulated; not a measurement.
{"formula": "TbOs2", "space_group": "P6_3/mmc", "property": "plasma frequency and Fermi velocity", "method": {"name": "r²SCAN", "program": "Our DFT code and BoltzTraP2 26.3.1", "known_error": "In our tests on 28 metals, its plasma frequencies missed the measured ones by 13% in the median and were mostly too high, most of all in the magnets Fe and FeSn, at 1.7 and 2.6 times the measured."}, "notes": ["BoltzTraP2 interpolated the bands from 105 irreducible k-points. The sums over the Fermi surface are at 300 K, without spin–orbit coupling. The plasma frequency is Drude's, unscreened. All electrons are taken to have one mean free path λ, which isn't calculated. Correlations that make electrons heavier are left out.", "The remaining notes are on the crystal's structure and ground state.", "Tb is calculated as trivalent, with its 4f electrons held in the core, so their moment and levels are left out. Its PAW file is pslibrary's, regenerated with an added f projector that was set by agreement with VASP.", "The ground state's values with spin–orbit coupling are our DFT code's without it, plus the changes that VASP finds in r²SCAN, since our DFT code can't add it with our PAW files that hold 4f electrons in the core."], "structure": {"cell": {"a": 5.268, "c": 8.936}, "sites": [["Tb", "4f", "1/3", "2/3", 0.0654], ["Os", "2a", 0, 0, 0], ["Os", "6h", 0.8292, 0.6584, 0.25]], "relaxed_in": "r²SCAN", "starting_structure": "a calculated one from the Materials Project"}, "values": {"plasma_frequency_eV": 4.04, "rms_fermi_velocity_1e5_m_per_s": 3.33, "resistivity_times_mean_free_path_1e-16_ohm_m2": 10.7, "lowest_plasma_frequency_eV": 3.83, "highest_plasma_frequency_eV": 4.43, "resistivity_times_mean_free_path_along_best_axis_1e-16_ohm_m2": 8.62, "resistivity_times_mean_free_path_along_worst_axis_1e-16_ohm_m2": 12.3}, "ground_state": {"method": "r²SCAN", "program": "our DFT code", "energy_above_hull_meV_per_atom": 0, "magnetic_order_without_4f_moments": "none"}, "notes_on_the_results": {"notes": ["The plasma frequency is 3.83 eV in the ab plane and 4.43 along c, with a root mean square of 4.04. On their own k-mesh, these sums have 1.01 states per eV and atom at the Fermi level.", "The resistivity times λ is 12.3 × 10⁻¹⁶ Ω m² in the ab plane and 8.62 along c, with a harmonic mean of 10.7.", "The remaining notes are on the crystal's structure and ground state.", "An estimate puts this formula's other structure higher. It rests on a stored DFT result in VASP's r²SCAN+rVV10, shifted by a fit to the scale of our DFT code's r²SCAN. Only the shift depends on a structure that a learned potential relaxed."]}, "run_times": {"this_property": ["Our DFT code, r²SCAN single point with band energies (12 atoms, 320 k-points, bands at 48 k-points): 25 s on 4 vCPUs (AMD EPYC).", "Our DFT code, r²SCAN single point with band energies, 2 runs (12 atoms, 320 k-points): 10 s (bands at 105 k-points) and 20 s (bands at 320 k-points) on 16 vCPUs (AMD EPYC).", "BoltzTraP2, band interpolation and Boltzmann transport, 2 runs (12 atoms, 15 bands): 3 s (48 irreducible k-points) and 5 s (105 irreducible k-points) on 4 vCPUs (AMD EPYC).", "Together these used 10 vCPU-minutes."]}}